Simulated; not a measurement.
{"material": "amorphous Si₆₄B₃₆ at 2.424 g/cm³", "family": "covalent amorphous films", "design": {"base": "B", "second": "Si", "second_percent": 64, "third": null, "third_percent": 0, "fourth": null, "fourth_percent": 0, "packing": 103}, "nominal_atomic_percent": {"B": 36.0, "Si": 64.0}, "method": "One cell of this glass, which learned potentials quenched from the melt and DFT then relaxed. One cell's values scatter about the glass's. Springs hindered gas molecules from forming while it was hot, and where there is Si they also hinder any O from bonding to C or H. The density is an input. So fast a quench leaves far more dangling bonds than a real film has, and the composition may really crystallise or unmix. VASP then calculated the cells in r²SCAN+rVV10 at one k-point, without spin. A cell counts as relaxed if no force is over 0.15 eV/Å. A learned potential proposes how the ions follow a strain or a field, and directions in which it slides are pinned. That can leave one cell's modulus a fifth too high. The moduli are Voigt's averages, an upper bound. Neighbours are counted within 0.4 Å of the sum of their covalent radii but not across four-membered rings, and their means are over the atoms other than hydrogen. The mean bond length averages each kind of bond's median, and leaves out bonds to hydrogen. The formation energy is from the elements' crystals and molecules, whose runs had their own cutoff and k-meshes, with no correction. The electrons' responses are plain r²SCAN's. The spectrum is of independent electrons on a finer mesh, with the empty bands raised by HSE06's shift. The index is at 633 nm, from ε∞ in a finite field, with that spectrum's dispersion. A defect's absorption can pull a cell's index below √ε∞.", "check_against_measurements": {"summary": "Against measurements on deposited films, at their measured densities, this method's mean error, and its root-mean-square error in a change, were: Young's modulus 15% high and 31% (9 cases, and 4 with no value); index 31% high and 76% (10 cases, and 7 with no value); dielectric constant κ 4% low and 23% (13 cases, and 1 with no value). Over amorphous materials of all sorts, they were 1% high and 2% for 50 bond lengths, and 1% high and 13% for 53 coordination numbers. The index did no better than predicting no change. No formation energy or thermal conductivity was compared.", "properties": {"Young's modulus": {"bar": "missed, with an error in a change of 31%, against a bar of 22% and 143% for predicting no change", "least_change_taken_as_resolved": "37%"}, "dielectric constant κ": {"bar": "missed, with an error in a change of 23%, against a bar of 15% and 40% for predicting no change", "least_change_taken_as_resolved": "27%"}, "mean bond length": {"bar": "missed, with an error in a change of 2.7% among films, against a bar of 2% and 22% for predicting no change", "least_change_taken_as_resolved": "4%"}, "mean coordination number": {"bar": "missed, with an error in a change of 13% (15% among films), against a bar of 10% and 69% for predicting no change", "least_change_taken_as_resolved": "17%"}}, "failed": {"refractive index": "an error in a change of 76%, against a bar of 3.5% and 18% for predicting no change"}}, "atoms_in_the_cell": {"B": 36, "Si": 64}, "density_g_per_cm3": 2.424, "youngs_modulus_gpa": 157.189, "mean_coordination": 4.74, "mean_bond_length_angstrom": 2.127, "formation_energy_ev_per_atom": 0.291, "pressure_gpa": -0.753, "bulk_modulus_gpa": 97.729, "shear_modulus_gpa": 63.798, "hse06_gap_between_levels_at_gamma_ev": 0.457, "failures": ["It gave no response to a field. Its ε∞ was very uneven or far too large, as a level in the gap can make it, and is left out."], "structure_from_the_learned_potential": {"cubic_cell_side_angstrom": 11.442, "positions_angstrom": {"B": [[0.661, 8.591, 0.247], [10.938, 1.485, 6.76], [10.708, 11.367, 0.612], [4.67, 0.077, 7.969], [3.579, 10.19, 7.997], [0.3, 10.282, 10.879], [9.449, 4.483, 10.978], [8.285, 4.657, 3.595], [3.157, 10.053, 0.284], [5.872, 10.17, 1.526], [10.877, 3.719, 0.223], [9.695, 3.549, 3.77], [0.342, 11.358, 7.698], [1.979, 11.046, 10.756], [1.954, 9.308, 10.717], [0.256, 4.621, 1.548], [1.029, 11.056, 2.868], [1.365, 8.132, 7.398], [2.876, 6.373, 5.323], [7.337, 9.243, 1.452], [10.435, 0.853, 8.182], [4.08, 6.224, 6.59], [0.27, 0.835, 1.753], [5.917, 8.836, 0.559], [11.222, 4.374, 3.268], [4.862, 10.15, 0.01], [8.636, 6.235, 2.786], [10.716, 9.595, 0.86], [10.759, 5.471, 0.288], [10.808, 10.865, 2.305], [9.263, 2.987, 0.538], [2.345, 8.528, 0.731], [0.719, 0.652, 11.414], [4.052, 7.598, 5.527], [9.834, 5.33, 3.923], [7.898, 4.103, 0.366]], "Si": [[2.234, 0.103, 8.753], [5.183, 10.169, 9.388], [0.629, 2.49, 10.549], [1.363, 4.513, 7.744], [9.493, 6.365, 7.701], [8.884, 6.316, 0.59], [8.109, 2.966, 2.3], [5.684, 0.511, 6.248], [8.643, 9.629, 4.662], [10.766, 2.729, 2.061], [4.689, 2.461, 10.695], [2.76, 8.587, 8.959], [11.186, 2.929, 8.353], [7.754, 8.091, 3.109], [4.055, 1.385, 2.439], [0.342, 6.846, 10.672], [9.189, 0.07, 3.476], [7.232, 6.88, 8.09], [3.0, 9.045, 6.485], [11.169, 7.829, 8.593], [5.597, 6.884, 0.484], [5.469, 0.688, 0.739], [8.871, 8.883, 0.236], [3.92, 1.772, 8.652], [0.201, 8.874, 2.623], [5.143, 4.74, 3.456], [6.04, 6.273, 6.169], [9.433, 4.321, 8.915], [7.247, 2.366, 6.178], [2.238, 4.819, 1.351], [4.16, 0.221, 4.467], [1.156, 6.396, 6.32], [8.574, 9.991, 9.565], [6.867, 9.934, 6.104], [6.509, 3.81, 10.309], [10.395, 6.43, 5.516], [9.085, 0.998, 0.055], [10.701, 8.669, 4.88], [2.926, 2.974, 6.971], [7.609, 0.019, 1.639], [3.25, 3.479, 2.918], [3.862, 6.741, 3.598], [6.854, 4.391, 4.98], [4.775, 9.833, 3.193], [6.923, 9.132, 8.261], [3.512, 4.484, 5.308], [7.645, 2.85, 8.477], [2.103, 5.484, 9.713], [10.827, 10.122, 9.082], [1.231, 1.816, 5.813], [1.834, 11.275, 4.728], [0.669, 9.843, 6.354], [2.301, 0.352, 1.328], [8.728, 0.881, 9.21], [2.527, 9.588, 2.394], [3.867, 6.505, 8.614], [5.843, 5.986, 9.769], [1.36, 3.651, 4.348], [2.662, 3.564, 10.916], [9.456, 1.921, 5.138], [5.858, 8.277, 4.656], [7.007, 5.296, 1.815], [10.766, 6.337, 2.288], [3.347, 6.891, 1.281]]}}, "structure_relaxed_by_dft": {"cubic_cell_side_angstrom": 11.442, "positions_angstrom": {"B": [[0.697, 8.54, 0.22], [10.965, 1.501, 6.78], [10.698, 11.315, 0.613], [4.715, 0.095, 7.953], [3.588, 10.235, 7.958], [0.301, 10.243, 10.9], [9.443, 4.488, 10.956], [8.292, 4.7, 3.629], [3.174, 10.004, 0.199], [5.833, 10.181, 1.525], [10.867, 3.703, 0.2], [9.678, 3.579, 3.756], [0.334, 11.381, 7.716], [1.997, 11.048, 10.775], [1.913, 9.304, 10.68], [0.258, 4.646, 1.518], [1.001, 11.104, 2.88], [1.417, 8.115, 7.369], [2.927, 6.351, 5.287], [7.332, 9.28, 1.509], [10.455, 0.881, 8.246], [4.087, 6.158, 6.637], [0.268, 0.834, 1.752], [5.991, 8.857, 0.497], [11.202, 4.356, 3.24], [4.878, 10.136, 11.432], [8.653, 6.288, 2.767], [10.714, 9.533, 0.901], [10.767, 5.47, 0.241], [10.788, 10.849, 2.33], [9.249, 2.959, 0.557], [2.36, 8.527, 0.695], [0.684, 0.627, 11.41], [4.182, 7.536, 5.565], [9.837, 5.394, 3.891], [7.891, 4.099, 0.345]], "Si": [[2.236, 0.146, 8.76], [5.182, 10.17, 9.378], [0.623, 2.459, 10.539], [1.389, 4.538, 7.754], [9.527, 6.365, 7.711], [8.883, 6.333, 0.544], [7.926, 3.027, 2.311], [5.684, 0.532, 6.23], [8.666, 9.665, 4.73], [10.757, 2.715, 2.025], [4.706, 2.444, 10.724], [2.805, 8.629, 8.966], [11.203, 2.972, 8.335], [7.77, 8.133, 3.174], [4.001, 1.354, 2.428], [0.406, 6.815, 10.639], [9.174, 0.071, 3.478], [7.279, 6.886, 8.109], [3.062, 8.961, 6.526], [11.235, 7.806, 8.571], [5.62, 6.915, 0.432], [5.479, 0.708, 0.768], [8.825, 8.9, 0.236], [3.934, 1.77, 8.672], [0.124, 8.857, 2.77], [5.166, 4.697, 3.356], [6.017, 6.21, 6.278], [9.422, 4.319, 8.892], [7.229, 2.396, 6.151], [2.262, 4.832, 1.354], [4.133, 0.218, 4.467], [1.209, 6.386, 6.288], [8.573, 9.981, 9.514], [6.833, 9.94, 6.076], [6.493, 3.804, 10.28], [10.43, 6.447, 5.531], [9.092, 0.967, 0.048], [10.704, 8.728, 5.024], [2.946, 2.963, 6.994], [7.606, 0.028, 1.649], [3.224, 3.444, 2.918], [3.917, 6.68, 3.586], [6.813, 4.432, 4.965], [4.687, 9.84, 3.164], [6.894, 9.128, 8.228], [3.404, 4.421, 5.268], [7.63, 2.855, 8.457], [2.15, 5.422, 9.745], [10.823, 10.081, 9.082], [1.245, 1.835, 5.819], [1.809, 11.338, 4.72], [0.759, 9.9, 6.383], [2.256, 0.301, 1.321], [8.706, 0.884, 9.202], [2.405, 9.476, 2.465], [3.856, 6.52, 8.642], [5.856, 5.983, 9.741], [1.322, 3.651, 4.351], [2.667, 3.502, 10.978], [9.44, 1.932, 5.141], [5.819, 8.34, 4.596], [6.975, 5.356, 1.771], [10.803, 6.384, 2.272], [3.377, 6.905, 1.286]]}}, "run_times": ["melt and quenches on learned NEPs in LAMMPS, and an anneal on PET-MAD-S 1.6, 6 runs (100 atoms): 5,330 to 5,554 s each on 4 vCPUs (AMD EPYC).", "r²SCAN+rVV10 relaxation in VASP, 6 runs (100 atoms): 430 to 584 s each on 16 vCPUs (AMD EPYC, Intel Xeon).", "r²SCAN response to a field in VASP, 2 runs (100 atoms): 1,564 to 6,594 s each on 16 vCPUs (AMD EPYC).", "r²SCAN+rVV10 force constants in VASP, 2 runs (100 atoms): 281 to 420 s each on 16 vCPUs (AMD EPYC, Intel Xeon).", "r²SCAN+rVV10 elastic constants in VASP, 6 runs (100 atoms): 489 to 862 s each on 16 vCPUs (AMD EPYC, Intel Xeon).", "HSE06 levels in VASP, 4 runs (100 atoms): 42 to 167 s each on 16 vCPUs (AMD EPYC, Intel Xeon).", "r²SCAN optical spectrum in VASP, 4 runs (100 atoms): 297 to 335 s each on 16 vCPUs (AMD EPYC).", "r²SCAN response to a field in VASP, with no result, 2 runs: 24 to 40 s each on 16 vCPUs (AMD EPYC, Intel Xeon)."]}